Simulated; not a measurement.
{"formula": "Al2O3", "space_group": "C2/c", "property": "Bader charges", "method": {"name": "r²SCAN, with Bader's analysis of the density", "program": "our DFT code", "known_error": "In our tests on over 100 crystals, our DFT code's and VASP's mean charges of an element differed by 0.01 e in the median, and by about 0.3 e at most, in perchlorates, where our DFT code's match a calculation with all the electrons."}, "notes": ["A Bader charge is not an oxidation state: in a salt it's usually smaller, and in an alloy it also counts how the atoms share the space.", "Our own script averages the atoms' charges, and gives any maximum of the density on a bond between two like atoms of a non-metal or metalloid to those atoms.", "The remaining notes are on the crystal's structure and ground state.", "The gap in r²SCAN is typically 20 to 30% too narrow, by our tests."], "values": {"mean_charges_e": {"Al": 2.58, "O": -1.72}, "mean_basin_volumes_Å3": {"Al": 3.3, "O": 13.1}}, "structure": {"cell": {"a": 7.93, "b": 7.917, "c": 12.293, "beta": 107.69}, "sites": [["Al", "4a", 0, 0, 0], ["Al", "4e", 0, 0.1242, 0.25], ["Al", "8f", 0.0892, 0.2595, 0.6599], ["Al", "8f", 0.1652, 0.4864, 0.3421], ["Al", "8f", 0.1725, 0.3646, 0.0825], ["O", "8f", 0.0047, 0.238, 0.9951], ["O", "8f", 0.0791, 0.4983, 0.6695], ["O", "8f", 0.0909, 0.0128, 0.6637], ["O", "8f", 0.1505, 0.2659, 0.8251], ["O", "8f", 0.1733, 0.2571, 0.3239], ["O", "8f", 0.2405, 0.0085, 0.0042]], "relaxed_in": "r²SCAN", "starting_structure": "a calculated one from the Alexandria database"}, "ground_state": {"method": "r²SCAN", "program": "our DFT code", "energy_above_hull_meV_per_atom": 44, "magnetic_order": "none"}, "notes_on_the_results": {"notes": ["The remaining notes are on the crystal's structure and ground state.", "The crystal lies 44 meV per atom above another structure of this formula, a measured one (COD 2300448) in space group R-3c."]}, "run_times": {"this_property": ["Our DFT code, r²SCAN single point with Bader charges (40 atoms, 120 k-points): 21 s on 16 vCPUs (AMD EPYC)."]}}